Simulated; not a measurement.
{"material": "amorphous SiO₂/largely crystalline HfO₂ with an oxide layer of 75% Dy and 25% Ce", "family": "dipole layers between amorphous silica and largely crystalline hafnia", "design": {"dopant": "Ce", "codopant": "Dy", "share": 75}, "added_cations_1e14_per_cm2": {"Ce": 1.81, "Dy": 5.44}, "method": "Learned potentials made this structure. NEP89 quenched the two films, and PET-MAD relaxed them, and then, with every mass set to 25 u, melted the middle of the stack at 5000 K, held it at 3200 K for 4.5 ps, cooled it to 1400 K in 9 ps and then to 100 K, and relaxed it. r²SCAN in our DFT code at 500 eV (PAW, Γ point, dipole correction) then relaxed it for up to 12 steps, towards 0.12 eV/Å. Atoms tagged 0 stayed where the potentials put them, and those tagged 2 moved as one body. The undoped stacks' and crystalline oxides' values were calculated beforehand in our DFT code, with the same PAW files. A threshold shift is the vacuum step of a blank, which is the same stack with a layer of HfO₂, less this stack's. The learned potential is poor for open 4f shells, so it melted Y in place of Dy, and only the DFT relaxation tells the two apart. There Dy is trivalent, with its 4f electrons held in the core, so their levels are left out of the gap.", "check_against_measurements": "This method missed its check: for six elements, differences between mean shifts were 0.32 V off, where 0.25 was allowed and predicting no change gives 0.44. That supports a large change's direction, and not its size. The other quantities are unchecked. No measured shift was compared for Ce. Measured with Dy alone, in other stacks: about −0.25 V from a 1 nm cap, of which an unknown share reached the interface (Van Elshocht et al., Journal of Vacuum Science and Technology B 27, 209, 2009).", "limits": "There is no silicon channel, gate metal or fixed charge, and the layer was put at the interface by hand. The potentials have no explicit long-range electrostatics. PET-MAD's energies favour large dipoles more than r²SCAN's do, so it probably exaggerates differences between layers. The slab's free faces can set its gap. The melt's height is fixed by an assumed volume for each oxide, which the added thickness mostly repeats.", "note": "This is one small glass. Its step scatters from glass to glass by 0.6 to 1.2 V, depending on the layer, so only the mean of many is a prediction. A state's shares are as our DFT code divides it among the atoms, and another division would give other shares.", "caution": "Some of these results are doubtful; see the notes after them.", "zero_of_the_shifts": "The blank only adds HfO₂ to HfO₂, which should shift nothing, yet its vacuum step lies 0.26 ± 0.05 V from that of the stack with no layer, for an unknown cause. So the zero of these shifts is unsure by about that much, and those from the blank were mostly more negative than the measured ones.", "threshold_shift_of_all_cells_V": {"mean": -0.515, "standard_error": 0.065, "cells": 123, "mean_from_the_stack_with_no_layer": -0.246}, "r2SCAN": {"vacuum_step_hafnia_less_silica_eV": -0.433, "slab_gap_eV": 1.205, "highest_filled_state_shares": {"O": 0.96, "Si": 0.0, "Hf": 0.04, "Dy": 0.0, "Ce": 0.0}, "lowest_empty_state_shares": {"O": 0.04, "Si": 0.0, "Hf": 0.0, "Dy": 0.0, "Ce": 0.96}, "threshold_shift_V": -1.067, "largest_force_left_eV_per_angstrom": 0.103, "dopants": {"Ce": {"effective_coordination_number": 3.86, "oxygen_bond_angstrom": 2.16, "share_of_its_oxygens_on_Si": 0.22, "share_of_its_oxygens_on_Hf": 0.44}, "Dy": {"effective_coordination_number": 5.62, "oxygen_bond_angstrom": 2.285, "share_of_its_oxygens_on_Si": 0.4, "share_of_its_oxygens_on_Hf": 0.48}}, "Si_O_Si_bridges": 44, "oxygens_on_one_Si": 8, "O_O_bonds": 0}, "structure_from_the_learned_potentials": {"cell_angstrom": [10.5, 10.5, 29.0], "elements": "O Si O O O O Si O O O Si O O O Si O O Si O Si O Si O O O Si O Si Si O Si Si O O O O Si O O O O O Si O O O O O Si Si Si Si O O O O O O O O Si O O Si Si Si O O Si O Si O O Hf O Hf Hf Hf Hf O Hf O Hf Hf O O Hf O Hf O Hf O Hf O O Hf O O O Hf O Hf O O O O O O O O O O Hf O O O O O O O O O O O Hf Hf Hf O Hf O O Hf O O O O Hf O Hf O Hf O O O Dy O O O Dy Ce O Dy O O O Dy O Dy O Ce Dy O O O O", "tags": "010100001001101001000101011101000010001111011110110101011011111010010011112211221221121212112222111112212221122121222111122212211112121112222121111111111111111111111", "positions_angstrom": [[2.121, 7.28, 5.006], [6.181, 8.536, 9.719], [10.264, 1.556, 7.741], [5.944, 2.718, 12.055], [2.691, 8.242, 7.496], [8.355, 8.876, 6.561], [4.831, 10.38, 5.89], [0.05, 10.174, 5.78], [7.666, 0.768, 12.448], [6.27, 8.581, 8.129], [0.687, 0.964, 6.517], [3.033, 9.849, 12.006], [1.014, 2.267, 9.852], [10.127, 7.461, 5.377], [0.694, 6.366, 10.785], [0.096, 8.623, 7.793], [5.405, 4.219, 6.156], [6.051, 5.53, 9.839], [1.073, 3.748, 7.346], [0.381, 2.865, 8.5], [3.674, 9.359, 5.311], [8.978, 4.52, 10.181], [3.021, 3.514, 5.483], [0.77, 7.245, 12.178], [0.8, 4.905, 5.022], [4.957, 3.98, 12.302], [9.022, 2.911, 13.94], [6.166, 1.291, 12.746], [0.868, 6.426, 5.59], [5.105, 4.971, 11.021], [1.425, 3.586, 5.771], [3.498, 0.993, 8.113], [4.831, 1.484, 5.416], [4.603, 10.494, 7.482], [7.221, 9.52, 10.435], [6.742, 6.724, 6.399], [9.913, 8.779, 6.331], [4.023, 2.496, 7.714], [3.556, 0.817, 9.726], [1.543, 4.994, 10.978], [9.18, 0.784, 18.634], [9.269, 3.6, 11.47], [6.857, 8.356, 6.643], [6.458, 7.04, 10.236], [3.398, 3.446, 12.209], [9.653, 3.83, 8.911], [7.417, 4.669, 9.844], [1.055, 6.288, 7.209], [2.094, 4.364, 12.38], [10.009, 2.856, 12.703], [1.317, 7.613, 8.099], [1.521, 6.842, 13.679], [0.813, 2.128, 5.368], [9.204, 9.255, 12.219], [2.126, 0.716, 7.26], [5.874, 1.096, 14.332], [0.961, 10.147, 10.419], [6.137, 9.443, 5.647], [9.106, 0.754, 10.254], [9.66, 5.988, 10.44], [4.051, 10.268, 10.855], [0.137, 1.408, 12.169], [0.861, 3.654, 13.139], [5.452, 5.758, 6.769], [8.326, 10.279, 11.315], [3.242, 7.932, 5.978], [4.287, 6.706, 6.162], [1.401, 7.256, 9.655], [4.372, 2.923, 6.171], [5.309, 5.519, 8.376], [0.195, 1.008, 10.52], [4.68, 8.965, 10.149], [1.826, 8.188, 19.295], [1.566, 9.85, 16.234], [2.557, 3.4, 21.973], [4.308, 4.814, 22.459], [0.065, 2.228, 18.079], [3.605, 3.408, 18.633], [4.307, 10.061, 22.472], [6.062, 5.926, 22.178], [5.947, 5.678, 19.404], [9.556, 3.396, 21.977], [0.807, 4.811, 22.459], [2.711, 6.59, 20.122], [3.323, 9.503, 17.606], [2.557, 0.674, 22.176], [0.654, 7.176, 17.862], [4.306, 8.687, 23.944], [3.758, 7.217, 16.848], [7.804, 3.438, 23.931], [5.306, 4.556, 15.756], [5.036, 8.444, 15.697], [9.558, 2.145, 23.561], [2.557, 8.648, 21.989], [4.304, 3.442, 23.93], [0.808, 10.059, 22.472], [7.244, 3.959, 15.789], [7.765, 9.92, 20.323], [2.597, 6.019, 18.174], [2.605, 10.24, 19.318], [9.758, 7.376, 19.435], [7.809, 4.812, 22.462], [0.807, 6.246, 23.989], [10.211, 8.924, 17.441], [4.308, 1.003, 23.989], [6.055, 3.401, 21.975], [6.055, 8.649, 21.989], [0.936, 5.387, 20.351], [1.341, 0.633, 17.743], [0.808, 1.002, 23.99], [0.81, 3.44, 23.929], [0.752, 10.282, 20.306], [2.558, 7.393, 23.568], [4.075, 4.89, 20.208], [7.813, 6.245, 23.992], [9.557, 0.668, 22.181], [6.06, 0.674, 22.178], [7.691, 5.138, 20.339], [7.902, 9.745, 15.523], [0.275, 9.928, 14.664], [4.611, 7.305, 19.758], [9.559, 5.924, 22.174], [9.556, 8.645, 21.987], [4.308, 6.247, 23.988], [9.567, 5.317, 19.638], [7.806, 10.059, 22.474], [6.058, 2.15, 23.559], [1.671, 3.283, 18.578], [5.992, 8.911, 19.842], [6.772, 1.626, 17.32], [4.229, 3.162, 16.705], [2.558, 2.15, 23.558], [5.865, 3.683, 18.879], [2.556, 5.926, 22.174], [3.806, 1.461, 18.822], [8.147, 6.875, 15.447], [9.618, 9.456, 19.509], [7.808, 1.0, 23.994], [9.559, 7.392, 23.568], [0.808, 8.687, 23.944], [6.059, 7.395, 23.57], [9.816, 2.694, 16.371], [7.803, 8.686, 23.945], [9.168, 3.354, 19.091], [9.229, 4.787, 15.567], [0.224, 6.514, 14.595], [3.776, 5.882, 15.539], [5.199, 0.25, 11.95], [4.215, 9.488, 13.927], [9.142, 8.468, 14.503], [5.56, 6.038, 17.359], [7.967, 1.669, 15.492], [7.053, 7.412, 18.979], [2.349, 8.209, 13.886], [5.992, 9.729, 18.055], [4.726, 0.702, 16.889], [2.489, 5.62, 13.308], [0.981, 9.596, 12.486], [1.847, 7.84, 16.373], [7.334, 2.103, 19.237], [6.894, 8.102, 16.841], [5.293, 4.544, 13.749], [9.995, 5.523, 17.606], [4.284, 9.92, 20.381], [3.113, 0.2, 15.241]]}, "structure_after_r2SCAN": {"cell_angstrom": [10.5, 10.5, 29.0], "elements": "O Si O O O O Si O O O Si O O O Si O O Si O Si O Si O O O Si O Si Si O Si Si O O O O Si O O O O O Si O O O O O Si Si Si Si O O O O O O O O Si O O Si Si Si O O Si O Si O O Hf O Hf Hf Hf Hf O Hf O Hf Hf O O Hf O Hf O Hf O Hf O O Hf O O O Hf O Hf O O O O O O O O O O Hf O O O O O O O O O O O Hf Hf Hf O Hf O O Hf O O O O Hf O Hf O Hf O O O Dy O O O Dy Ce O Dy O O O Dy O Dy O Ce Dy O O O O", "tags": "010100001001101001000101011101000010001111011110110101011011111010010011112211221221121212112222111112212221122121222111122212211112121112222121111111111111111111111", "positions_angstrom": [[2.121, 7.28, 5.006], [6.138, 8.539, 9.718], [10.264, 1.556, 7.741], [5.893, 2.726, 12.064], [2.691, 8.242, 7.496], [8.355, 8.876, 6.561], [4.831, 10.38, 5.89], [0.05, 10.174, 5.78], [7.61, 0.774, 12.453], [6.27, 8.581, 8.129], [0.687, 0.964, 6.517], [2.977, 9.857, 11.992], [0.976, 2.264, 9.866], [10.127, 7.461, 5.377], [0.675, 6.362, 10.77], [0.096, 8.623, 7.793], [5.405, 4.219, 6.156], [6.022, 5.53, 9.848], [1.073, 3.748, 7.346], [0.381, 2.865, 8.5], [3.674, 9.359, 5.311], [8.959, 4.523, 10.167], [3.021, 3.514, 5.483], [0.739, 7.255, 12.148], [0.8, 4.905, 5.022], [4.903, 3.986, 12.309], [8.955, 2.939, 13.945], [6.111, 1.299, 12.749], [0.868, 6.426, 5.59], [5.068, 4.962, 11.018], [1.425, 3.586, 5.771], [3.498, 0.993, 8.113], [4.831, 1.484, 5.416], [4.603, 10.494, 7.482], [7.169, 9.521, 10.449], [6.742, 6.724, 6.399], [9.913, 8.779, 6.331], [4.023, 2.496, 7.714], [3.536, 0.831, 9.724], [1.506, 4.982, 10.969], [9.059, 0.868, 18.649], [9.223, 3.604, 11.462], [6.857, 8.356, 6.643], [6.39, 7.048, 10.259], [3.35, 3.442, 12.22], [9.644, 3.828, 8.901], [7.398, 4.689, 9.838], [1.055, 6.288, 7.209], [2.041, 4.355, 12.38], [9.943, 2.859, 12.708], [1.317, 7.613, 8.099], [1.46, 6.855, 13.663], [0.813, 2.128, 5.368], [9.15, 9.26, 12.224], [2.126, 0.716, 7.26], [5.807, 1.121, 14.333], [0.9, 10.147, 10.419], [6.137, 9.443, 5.647], [9.05, 0.758, 10.252], [9.641, 5.994, 10.416], [4.01, 10.276, 10.86], [0.056, 1.404, 12.174], [0.811, 3.635, 13.128], [5.452, 5.758, 6.769], [8.276, 10.287, 11.322], [3.242, 7.932, 5.978], [4.287, 6.706, 6.162], [1.405, 7.248, 9.649], [4.372, 2.923, 6.171], [5.309, 5.519, 8.376], [0.139, 1.01, 10.525], [4.638, 8.987, 10.125], [1.683, 8.267, 19.339], [1.455, 9.92, 16.274], [2.436, 3.508, 21.988], [4.187, 4.922, 22.474], [-0.04, 2.308, 18.104], [3.487, 3.491, 18.643], [4.186, 10.169, 22.488], [5.941, 6.034, 22.194], [5.826, 5.766, 19.425], [9.435, 3.504, 21.992], [0.686, 4.92, 22.474], [2.6, 6.683, 20.152], [3.183, 9.568, 17.626], [2.436, 0.782, 22.192], [0.549, 7.253, 17.895], [4.185, 8.796, 23.959], [3.622, 7.261, 16.81], [7.683, 3.547, 23.947], [5.204, 4.613, 15.768], [4.918, 8.491, 15.696], [9.437, 2.254, 23.576], [2.436, 8.756, 22.004], [4.183, 3.55, 23.945], [0.688, 10.168, 22.488], [7.156, 4.015, 15.797], [7.638, 10.012, 20.333], [2.485, 6.131, 18.187], [2.478, 10.314, 19.345], [9.606, 7.457, 19.426], [7.688, 4.92, 22.477], [0.686, 6.354, 24.005], [10.146, 9.031, 17.477], [4.187, 1.111, 24.004], [5.934, 3.51, 21.99], [5.934, 8.757, 22.004], [0.814, 5.505, 20.353], [1.242, 0.734, 17.76], [0.687, 1.11, 24.006], [0.689, 3.548, 23.945], [0.627, 10.385, 20.318], [2.437, 7.501, 23.583], [3.95, 4.961, 20.202], [7.692, 6.354, 24.008], [9.436, 0.777, 22.196], [5.939, 0.782, 22.194], [7.566, 5.233, 20.35], [7.815, 9.769, 15.528], [0.187, 9.944, 14.662], [4.502, 7.381, 19.828], [9.438, 6.032, 22.19], [9.435, 8.754, 22.003], [4.187, 6.355, 24.003], [9.441, 5.419, 19.663], [7.685, 10.168, 22.49], [5.937, 2.258, 23.575], [1.559, 3.38, 18.572], [5.865, 8.998, 19.857], [6.651, 1.696, 17.311], [4.135, 3.225, 16.718], [2.438, 2.258, 23.573], [5.768, 3.769, 18.873], [2.435, 6.034, 22.189], [3.688, 1.547, 18.83], [8.068, 6.933, 15.491], [9.496, 9.531, 19.546], [7.687, 1.109, 24.009], [9.438, 7.5, 23.583], [0.687, 8.795, 23.959], [5.938, 7.503, 23.585], [9.688, 2.744, 16.403], [7.682, 8.794, 23.961], [9.056, 3.436, 19.106], [9.145, 4.827, 15.598], [0.134, 6.54, 14.547], [3.652, 5.902, 15.528], [5.151, 0.247, 11.965], [4.124, 9.559, 13.945], [9.066, 8.486, 14.525], [5.43, 6.11, 17.36], [7.868, 1.71, 15.493], [6.918, 7.497, 18.98], [2.291, 8.219, 13.875], [5.858, 9.812, 18.059], [4.585, 0.781, 16.913], [2.414, 5.622, 13.3], [0.922, 9.591, 12.49], [1.709, 7.904, 16.365], [7.235, 2.196, 19.219], [6.76, 8.173, 16.851], [5.223, 4.579, 13.75], [9.881, 5.595, 17.62], [4.167, 10.022, 20.389], [3.006, 0.244, 15.253]]}, "notes_on_the_results": {"known_limit": "Where our DFT code holds a lanthanide's 4f shell in the core, it uses pslibrary's PAW files with an added f projector. That projector was set by agreement with VASP, so a repeat in VASP isn't wholly independent. "}, "run_times": ["melt and quench of 2 cells with the learned potential PET-MAD, 64 runs (165 atoms): 2,135 to 6,013 s each on 4 vCPUs (AMD EPYC, Intel Xeon).", "r²SCAN relaxation in our DFT code, 128 runs (165 atoms): 300 to 4,334 s each on 16 vCPUs (AMD EPYC, Intel Xeon).", "HSE06 single point in our DFT code, 4 runs (165 atoms): 596 to 1,143 s each on 16 vCPUs (AMD EPYC, Intel Xeon)."]}